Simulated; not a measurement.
{"property": "core-level binding energies and their shifts (XPS)", "surface": "hydroxylated monoclinic HfO₂(-111), with 2.3 terminal OH and 2.3 bridging OH per nm²", "species": "What this step leaves on the surface.", "step": "β-hydride elimination, on hydroxylated monoclinic HfO₂(-111), with 2.3 terminal OH and 2.3 bridging OH per nm²: first Hf(NMe₂)₄ binds at O–H and loses NMe₂ as HNMe₂; and in this step the grafted group's NMe₂ gives a hydrogen to the central atom and leaves", "equation": "O–Hf(NMe₂)₃* → O–HfH(NMe₂)₂* + MeN=CH₂", "notation": "A star marks what is bound to the surface. The atoms before a grafted atom count the surface's hydrogens that its ligands have taken, and it may be bonded to more. NMe₂ is dimethylamido.", "molecules": ["Hf(NMe₂)₄, tetrakis(dimethylamido)hafnium (TDMAH)"], "structure_from": "r²SCAN+rVV10 in our DFT code relaxed it, after a search with a learned potential. In that functional the step's energy is +2.41 eV, where a negative one is downhill. That doesn't show that the step occurs, and the product may have lower forms.", "series": ["Core levels after a step on several surfaces: first Hf(NMe₂)₄ binds at X–H and loses NMe₂ as HNMe₂; and in this step the grafted group's NMe₂ gives a hydrogen to the central atom and leaves, changing the surface", "Core levels after a step on hydroxylated monoclinic HfO₂(-111), with 2.3 terminal OH and 2.3 bridging OH per nm²: first HfL₄ binds at O–H and loses L as HL; and in this step the grafted group's L gives a hydrogen to the central atom and leaves, changing the ligand L"], "slab": "The slab was cut from the bulk crystal, with 3 trilayers, of which the lowest is held. Water was split on it, at places that were sought with the learned potential PET-MAD and ranked in r²SCAN+rVV10. Its back has the same ending, which is held too. Here its cell has 78 O, 37 Hf, 24 H, 4 C and 2 N in all, on 1.31 nm², which makes 0.76 of the added species per nm². A terminal OH can lean over to bridge two Hf at almost no change of energy, so an adsorbate can move it. On the like face of ZrO₂ every OH is bridging.", "definition": "A binding energy is the energy that takes one electron out of that atom's core shell, with the other electrons relaxed and the nuclei held, as in the main line of an X-ray photoelectron spectrum (XPS). It counts from the clean face's vacuum level, with the substrate's own lines held where they are on the clean face, as spectra are aligned in practice. A measured spectrum counts from the sample's Fermi level, and so lies several eV lower, so it's the distances between the lines here, the substrate's included, that compare with one. A shift is this line less the other, so that a positive one is a higher binding energy. Its initial-state part is the change in the depth of the shell's Kohn–Sham level without a hole, and its final-state part is the rest, which is negative where the hole is better screened. Satellites, multiplets and vibrations are left out.", "method": "Plane-wave PAW DFT in VASP 6.6.1, in r²SCAN, HSE06 and PBEsol, all on that one structure, with a cutoff of 450 eV, real-space projectors, Gaussian smearing of 0.05 eV, the Γ point, and the Coulomb kernel cut off across the vacuum. The PAW files are O, Hf_sv_GW, H, C and N_GW. Each energy is the difference of two self-consistent total energies, with and without the hole (ΔSCF). The hole is spherical and has no spin, and the rest of the core is frozen. The runs have no spin. The electron leaves the slab. Our own classical correction turns the thin slab, with a hole in every cell, into a thick solid with one hole. It treats the hole as a charge in a layered dielectric (after Komsa and Pasquarello, Phys. Rev. Lett. 110, 095505, 2013), whose permittivity is the slab's own answer to a field in r²SCAN. With a hole the bands' fillings are held, with few or no empty bands, so VASP's warnings of too few bands and of their order are expected. The energy is minimised until a step gains under 3 meV, or for at most 16 steps (twice, if those still gain over 30), in PBEsol from the ground state's orbitals, and then in each other functional from the last one's. That aims at the state which grows out of the ground state, though where the hole pulls an empty level down, electrons can drift into it. Charges are Bader's, from critic2, and count the hole's own. They're only a rough guide to a shift, since a hole makes its atom's basin swell, and the border between two atoms of one element moves easily. So a species' gain of Bader electrons overstates what the hole draws from the slab, most of all where its atom is bonded to the surface. A bond here is a distance within about 0.4 Å of the sum of two covalent radii.", "scale": "The calculation gives only differences, so each functional is made to match one measured line of each element, which no shift depends on: Hf 4f7/2 at 14.2 eV from the Fermi level in hafnium (as given by the X-Ray Data Booklet), with HSE06 made to match r²SCAN on HfCl4 gas instead; N 1s at 405.52 eV in NH3 gas (as given by Jana and Herbert, 2023); C 1s at 290.84 eV in CH4 gas (as given by Wang and Chong, 2025); O 1s at 539.9 eV in H2O gas (as given by Ozaki et al., 2016). ", "known_errors": "Our lab check was on OH, water and small molecules on oxides, half of them on TiO₂. r²SCAN missed 14 measured shifts between two lines of one element in one sample by 0.30 eV on average, or 11% of their mean size (HSE06 by 0.31 eV and PBEsol by 0.29 eV), and by 1.1 at most, and had the right sign in 14 of the 14 of 0.2 eV or more. It missed 4 distances between lines of unlike elements by 0.34 eV on average, or 0.16% (HSE06 by 0.26 eV and PBEsol by 0.53 eV), and by 0.5 at most. That met our own marks. It had no case like this one, with such a species on this sort of substrate, so these values' errors may be larger. A transition metal's own line in a compound is less sure: r²SCAN missed 6 measured shifts of Ti, Cr, Fe and Co between gases by 0.45 eV on average, or 18% (HSE06 by 0.30 eV). The scale of Hf is set in a metallic crystal, and carries over to other materials less well. On such scales r²SCAN's binding energies of gases were off from measurements by -0.1 to +0.1 eV for Sn, -1.2 to -0.3 eV for Ti, -1.1 to -0.3 eV for Cr, +0.3 to +0.4 eV for Fe and +0.2 to +0.9 eV for Co (at most 0.3%), and no other element was tested. A distance between such a line and another element's has that error too, and shifts between like compounds should be surer. On the molecules by which we chose the PAW files, r²SCAN's shifts differed on average from those of all-electron PySCF, whose whole core relaxes, by 0.04 eV for Hf (2%; 3 molecules; 0.25 eV in the final-state part alone), 0.04 eV for N (1%; 8 molecules; 0.02 eV in the final-state part alone), 0.05 eV for C (1%; 10 molecules; 0.03 eV in the final-state part alone) and 0.03 eV for O (2%; 8 molecules; 0.05 eV in the final-state part alone). In tests on a few insulators and semiconductors, a line moved by 0.03 eV on average and 0.16 at most with the holes twice as far apart, at the same coverage (21 holes, in PBEsol); by 0.03 eV on average and 0.10 at most with a thicker slab (9 holes, in PBEsol); by 0.01 eV on average and 0.08 at most with a finer k-mesh (15 holes, in PBEsol); by 0.03 eV on average and 0.13 at most with a cutoff of 600 eV and exact projectors (9 holes, in r²SCAN). Between our thin slabs of one compound, the distance of the substrate's own lines from each other varies by up to about 0.4 eV (0.7 in SrTiO₃). No shift of a surface species from a free molecule was checked against measurements, and such a one also has the error of the face's vacuum level. The lines are for this coverage, and include the field of the species in the other cells. In three PBEsol tests outside metals, a quarter of the coverage moved a line by 0.14 to 0.37 eV, or 14 to 27% of the species' change to the vacuum level. A line also depends on its structure: bonds 0.02 Å shorter moved one molecule's Hf 4f by 0.22 eV.", "substrate": {"about": "Its own lines are of a hole on one atom near the clean slab's middle, which is only 5 Å under its outermost atoms, moved by their initial-state shifts to the mean of that element's atoms there.", "binding_energy_eV": {"Hf 4f7/2": {"r²SCAN": 21.33, "HSE06": 21.31, "PBEsol": 20.97}, "O 1s": {"r²SCAN": 535.2, "HSE06": 535.2, "PBEsol": 535.35}}, "standard_deviation_of_those_atoms'_levels_in_r²SCAN_eV": {"Hf": 0.05, "O": 0.21}, "electronic_permittivity_in_the_slab's_middle_in_r²SCAN": 4.5, "change_of_the_vacuum_level_from_the_clean_face's_in_r²SCAN_eV": -0.41}, "lines": [{"line": "Hf 4f7/2", "atom": "Hf1", "which_is": "Hf in C4H13HfN2, bonded to H and 2 N, and to 2 O of the surface", "atoms_like_it_with_itself": 1, "bond_lengths_ang": {"H": [1.95], "N": [2.05, 2.16], "surface O": [1.9, 2.14]}, "height_over_the_clean_face's_outermost_heavy_atom_ang": 0.7, "binding_energy_eV": {"r²SCAN": 20.57, "HSE06": 20.55, "PBEsol": 20.26}, "shifts": [{"from": "the substrate's own line", "eV": {"r²SCAN": -0.76, "HSE06": -0.75, "PBEsol": -0.71}, "initial-state_part_in_r²SCAN_eV": -0.78, "final-state_part_in_r²SCAN_eV": 0.02}, {"from": "free Hf(NMe2)4's Hf bonded to 4 N", "eV": {"r²SCAN": 0.38, "HSE06": 0.36, "PBEsol": 0.34}, "initial-state_part_in_r²SCAN_eV": 1.26, "final-state_part_in_r²SCAN_eV": -0.88}], "in_r²SCAN": {"bader_charge_without_and_with_the_hole_e": [2.36, 2.38], "species'_gain_of_bader_electrons_with_the_hole": 0.41, "correction_for_the_hole's_images_already_included_eV": 2.74}}, {"line": "N 1s", "atom": "N2", "which_is": "N in C4H13HfN2, bonded to 2 C and Hf, and to Hf of the surface", "atoms_like_it_with_itself": 1, "bond_lengths_ang": {"C": [1.47, 1.48], "Hf": [2.16], "surface Hf": [2.39]}, "height_over_the_clean_face's_outermost_heavy_atom_ang": 0.6, "binding_energy_eV": {"r²SCAN": 403.11, "HSE06": 403.21, "PBEsol": 403.25}, "shifts": [{"from": "free Hf(NMe2)4's N bonded to 2 C and Hf", "eV": {"r²SCAN": 0.15, "HSE06": 0.21, "PBEsol": 0.12}, "initial-state_part_in_r²SCAN_eV": 1.21, "final-state_part_in_r²SCAN_eV": -1.06}], "in_r²SCAN": {"bader_charge_without_and_with_the_hole_e": [-1.3, -1.21], "species'_gain_of_bader_electrons_with_the_hole": 0.23, "correction_for_the_hole's_images_already_included_eV": 2.71}}, {"line": "C 1s", "atom": "C3", "which_is": "C in C4H13HfN2, bonded to 3 H and N", "atoms_like_it_with_itself": 4, "bond_lengths_ang": {"H": [1.09, 1.1, 1.1], "N": [1.45]}, "height_over_the_clean_face's_outermost_heavy_atom_ang": 3.5, "binding_energy_eV": {"r²SCAN": 290.65, "HSE06": 290.68, "PBEsol": 290.62}, "shifts": [{"from": "free Hf(NMe2)4's C bonded to 3 H and N (the mean of 8 such atoms, at 290.92 eV in r²SCAN, which lie from 290.85 to 290.98)", "eV": {"r²SCAN": -0.27, "HSE06": -0.26, "PBEsol": -0.27}, "initial-state_part_in_r²SCAN_eV": 0.45, "final-state_part_in_r²SCAN_eV": -0.72}], "in_r²SCAN": {"bader_charge_without_and_with_the_hole_e": [0.38, -0.76], "species'_gain_of_bader_electrons_with_the_hole": 0.16, "range_of_the_like_atoms'_initial-state_shifts_from_this_one_eV": [0.0, 0.14], "correction_for_the_hole's_images_already_included_eV": 3.09}}, {"line": "N 1s", "atom": "N4", "which_is": "N in C4H13HfN2, bonded to 2 C and Hf", "atoms_like_it_with_itself": 1, "bond_lengths_ang": {"C": [1.45, 1.45], "Hf": [2.05]}, "height_over_the_clean_face's_outermost_heavy_atom_ang": 2.7, "binding_energy_eV": {"r²SCAN": 402.68, "HSE06": 402.74, "PBEsol": 402.85}, "shifts": [{"from": "free Hf(NMe2)4's N bonded to 2 C and Hf", "eV": {"r²SCAN": -0.28, "HSE06": -0.27, "PBEsol": -0.28}, "initial-state_part_in_r²SCAN_eV": 0.58, "final-state_part_in_r²SCAN_eV": -0.86}], "in_r²SCAN": {"bader_charge_without_and_with_the_hole_e": [-1.32, -1.21], "species'_gain_of_bader_electrons_with_the_hole": 0.22, "correction_for_the_hole's_images_already_included_eV": 2.97}}, {"line": "Hf 4f7/2", "atom": "Hf5", "which_is": "surface Hf bonded to 6 O, and to N of the species", "atoms_like_it_with_itself": 1, "bond_lengths_ang": {"O": [2.09, 2.09, 2.11, 2.12, 2.19, 2.28], "species N": [2.39]}, "height_over_the_clean_face's_outermost_heavy_atom_ang": -1.8, "binding_energy_eV": {"r²SCAN": 21.32, "HSE06": 21.33, "PBEsol": 20.94}, "shifts": [{"from": "the substrate's own line", "eV": {"r²SCAN": -0.01, "HSE06": 0.03, "PBEsol": -0.03}, "initial-state_part_in_r²SCAN_eV": 0.01, "final-state_part_in_r²SCAN_eV": -0.02}], "in_r²SCAN": {"bader_charge_without_and_with_the_hole_e": [2.64, 2.76], "correction_for_the_hole's_images_already_included_eV": 2.45}}, {"line": "O 1s", "atom": "O6", "which_is": "surface O bonded to 3 Hf, and to Hf of the species", "atoms_like_it_with_itself": 1, "bond_lengths_ang": {"Hf": [2.19, 2.2, 2.3], "species Hf": [2.14]}, "height_over_the_clean_face's_outermost_heavy_atom_ang": -1.3, "binding_energy_eV": {"r²SCAN": 535.2, "HSE06": 535.23, "PBEsol": 535.33}, "shifts": [{"from": "the substrate's own line", "eV": {"r²SCAN": 0.0, "HSE06": 0.03, "PBEsol": -0.02}, "initial-state_part_in_r²SCAN_eV": -0.01, "final-state_part_in_r²SCAN_eV": 0.01}], "in_r²SCAN": {"bader_charge_without_and_with_the_hole_e": [-1.36, -0.83], "correction_for_the_hole's_images_already_included_eV": 2.51}}, {"line": "Hf 4f7/2", "atom": "Hf7", "which_is": "surface Hf bonded to 6 O and H", "atoms_like_it_with_itself": 1, "bond_lengths_ang": {"O": [2.02, 2.07, 2.14, 2.17, 2.19, 2.2], "H": [2.05]}, "height_over_the_clean_face's_outermost_heavy_atom_ang": -1.6, "binding_energy_eV": {"r²SCAN": 21.33, "HSE06": 21.33, "PBEsol": 20.96}, "shifts": [{"from": "the substrate's own line", "eV": {"r²SCAN": 0.0, "HSE06": 0.03, "PBEsol": -0.01}, "initial-state_part_in_r²SCAN_eV": -0.03, "final-state_part_in_r²SCAN_eV": 0.03}], "in_r²SCAN": {"bader_charge_without_and_with_the_hole_e": [2.61, 2.73], "correction_for_the_hole's_images_already_included_eV": 2.45}}, {"line": "O 1s", "atom": "O8", "which_is": "surface O bonded to Hf, and to Hf of the species", "atoms_like_it_with_itself": 1, "bond_lengths_ang": {"Hf": [2.07], "species Hf": [1.9]}, "hydrogen_bonds": ["accepted from O, 2.01 Å from the H"], "height_over_the_clean_face's_outermost_heavy_atom_ang": 0.0, "binding_energy_eV": {"r²SCAN": 535.13, "HSE06": 535.12, "PBEsol": 535.27}, "shifts": [{"from": "the substrate's own line", "eV": {"r²SCAN": -0.07, "HSE06": -0.08, "PBEsol": -0.08}, "initial-state_part_in_r²SCAN_eV": -0.13, "final-state_part_in_r²SCAN_eV": 0.06}], "in_r²SCAN": {"bader_charge_without_and_with_the_hole_e": [-1.24, -0.74], "correction_for_the_hole's_images_already_included_eV": 2.61}}], "agreement_of_the_functionals": {"shifts_whose_sign_they_agree_on": 5, "shifts_whose_sign_they_disagree_on": 0, "other_shifts_within_0.1_eV_of_zero_in_one_or_more": 4, "their_mean_span": "0.04 eV, or 18% of the shifts' mean size"}, "clean_face's_top_atoms'_binding_energies_in_r²SCAN_eV": ["O bonded to H and Hf, 0.0 Å deep: 535.96", "Hf bonded to 7 O, 1.9 Å deep: 21.28", "Hf bonded to 7 O, 2.2 Å deep: 21.59", "O bonded to H and 2 Hf, 0.6 Å deep: 536.22", "O bonded to 3 Hf, 1.3 Å deep: 534.75", "O bonded to 3 Hf, 1.2 Å deep: 535.15", "Hf bonded to 6 O, 1.9 Å deep: 21.52", "O bonded to 4 Hf, 2.8 Å deep: 535.51", "O bonded to 3 Hf, 2.0 Å deep: 534.75", "O bonded to 3 Hf, 1.7 Å deep: 535.11", "O bonded to 3 Hf, 3.2 Å deep: 535.19"], "structure": {"about": "In Å, with z along the outward normal. The atoms with lines are numbered, and the rest of the species and the slab's nearest atoms follow.", "cell_ang": [[11.87, 0.0, 0.0], [-4.945, 11.033, 0.0], [0.0, 0.0, 26.0]], "atoms": ["Hf1 0.00 0.00 0.00", "N2 0.94 -1.94 -0.14", "C3 -1.34 0.34 2.73", "N4 -0.08 0.40 2.01", "Hf5 0.88 -2.14 -2.51", "O6 0.49 -0.03 -2.09", "Hf7 1.38 1.97 -2.36", "O8 -1.76 -0.08 -0.70", "C 0.98 0.88 2.86", "H -1.63 1.32 3.13", "H -2.15 0.00 2.07", "H -1.29 -0.36 3.58", "H 0.74 1.87 3.27", "H 1.91 0.98 2.30", "H 1.16 0.21 3.71", "H 0.73 1.76 -0.42", "C 2.22 -1.44 0.43", "C 0.46 -3.05 0.70", "H 2.50 -0.47 -0.01", "H 2.15 -1.34 1.52", "H 3.04 -2.12 0.19", "H -0.54 -3.34 0.41", "H 1.12 -3.93 0.59", "H 0.46 -2.76 1.76", "H -2.70 -1.84 -0.96", "O 2.64 3.50 -2.72", "O 2.35 0.94 -3.87", "Hf -1.68 0.35 -2.72", "O 0.91 -2.32 -4.59", "O 1.98 -3.91 -2.68", "O -0.40 -3.72 -1.93", "O 2.90 -1.52 -2.47", "O -0.42 1.93 -3.52", "O 3.13 1.14 -1.40", "O 0.29 3.83 -1.94", "O 3.74 -4.01 -0.76", "O -1.19 -1.63 -3.32", "H 4.57 -4.10 -0.28", "H 3.64 1.88 -0.97", "O -3.64 -0.20 -2.72", "H 2.93 -5.52 -0.99", "O -3.21 -2.57 -1.37", "O -2.74 2.18 -2.51", "Hf 3.97 -3.35 -2.69", "O 2.40 -6.27 -1.38", "Hf 4.09 0.08 -2.98", "Hf 1.53 5.33 -2.69", "Hf 0.71 -5.52 -2.44"]}, "run_times": ["the ground state of a slab in VASP, in PBEsol and then r²SCAN and then HSE06, with its answer to a field (145 atoms): 3,169 s on 16 vCPUs (Intel Xeon).", "a core hole of a slab in VASP, in PBEsol and then r²SCAN and then HSE06, 8 runs (145 atoms): 1,840 to 3,229 s each on 16 vCPUs (AMD EPYC, Intel Xeon)."]}